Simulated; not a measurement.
{"formula": "K2PdH6", "space_group": "Fm-3m", "property": "band gap", "method": {"name": "HSE06, without phonons or spin–orbit coupling, but for the values that name the coupling", "program": "dft", "known_error": "In our tests on nine compounds of Pd, Pt or Ir without moments, none an oxide, fluoride or chloride, HSE06 missed the measured gap by 0.3 eV on average, either way."}, "notes": ["HSE06's band edges were sought on its k-mesh, at points where the ground state's bands lie at or near their edges, and where its own levels pointed to a narrower gap. So a place that symmetry doesn't fix is usually taken from those bands, and is only rough.", "Coordinates of k are in the reciprocal axes of the conventional cell."], "values": {"band_gap_eV": 4.4, "gap_type": "indirect", "valence_top_at": "near k = (0.54, 0.54, 0)", "conduction_bottom_at": "X", "least_direct_gap_eV": 4.54, "least_direct_gap_at": "X", "band_gap_with_spin_orbit_eV": 4.35}, "structure": {"cell": {"a": 8.133}, "sites": [["K", "8c", 0.25, 0.25, 0.25], ["Pd", "4a", 0, 0, 0], ["H", "24e", 0.2002, 0, 0]], "relaxed_in": "r²SCAN", "starting_structure": "a calculated one from the Alexandria database"}, "ground_state": {"method": "r²SCAN", "program": "dft", "energy_above_hull_meV_per_atom": 0, "band_gap_eV": 3.74, "magnetic_order": "none"}, "notes_on_the_results": {"notes": ["The gap with spin–orbit coupling is HSE06's, less the 0.05 eV that the coupling takes from the gap in r²SCAN on this structure."]}, "run_times": {"this_property": ["HSE06 single point with band energies (9 atoms, 4×4×4 k-mesh, bands at 1 k-point): 3 s on 16 vCPUs (AMD EPYC).", "r²SCAN+SOC single point with band energies (9 atoms, 4×4×4 k-mesh, with a search for the band edges over many further k-points): 5 s on 16 vCPUs (Intel Xeon).", "Together these used 2.1 vCPU-minutes.", "Of these, the runs added for a study of the band edges with spin–orbit coupling (methods run: r²SCAN+SOC) used 80 vCPU-seconds.", "A calculation may also rest on runs that weren't added for it."]}}